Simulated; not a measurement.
{"formula": "ScV2O4", "space_group": "I4_1/amd", "property": "electric field gradients and quadrupole couplings", "method": {"name": "r²SCAN+U (U = 1 eV on V)", "program": "dft", "known_error": "These runs use the DFT code's usual PAW data, as the ground state did."}, "notes": ["The gradients are for atoms at rest. Vzz is the tensor's principal value of largest size. A coupling is the size of eQVzz/h, for the isotope's tabulated quadrupole moment Q (Stone, IAEA, INDC(NDS)-0833, 2021).", "The gradients are those of the magnetic state, whose order, uneven filling of the orbitals or slight distortion can give a site a gradient or an asymmetry that the structure's symmetry forbids. Where it makes a site's atoms differ, the largest is given. An NQR line leaves out the hyperfine field of that order, which would split it.", "The remaining notes are on the crystal's structure and ground state.", "r²SCAN+U can choose the wrong magnetic order, or give one to a crystal that really has none."], "caution": "Some of these results are doubtful; see the notes after them.", "values": {"sites": {"Sc": {"Vzz_1e21_V_per_m2": -1.84, "asymmetry": 0.0, "isotope": "45Sc", "quadrupole_coupling_size_MHz": 9.81, "highest_NQR_line_MHz": 2.1}, "V": {"Vzz_1e21_V_per_m2": -4.65, "asymmetry": 0.25, "Vzz_axis": "towards a neighbouring O", "isotope": "51V", "quadrupole_coupling_size_MHz": 5.84, "highest_NQR_line_MHz": 1.24}, "O": {"Vzz_1e21_V_per_m2": -0.88, "asymmetry": 0.47, "isotope": "17O", "quadrupole_coupling_size_MHz": 0.546, "highest_NQR_line_MHz": 0.158}}}, "structure": {"origin_choice": 2, "cell": {"a": 5.995, "c": 8.836}, "sites": [["Sc", "4a", 0, 0.75, 0.125], ["V", "8d", 0, 0, 0.5], ["O", "16h", 0, 0.0131, 0.2615]], "relaxed_in": "r²SCAN+U (U = 1 eV on V)", "starting_structure": "a calculated one from the Open Quantum Materials Database"}, "ground_state": {"method": "r²SCAN+U", "program": "dft", "energy_above_hull_meV_per_atom": 27, "magnetic_order": "antiferromagnetic"}, "notes_on_the_results": {"notes": ["By Löwdin's projections in the DFT code, V's d orbitals hold 3.44 electrons, and dxy + dx²−y² − (dxz + dyz)/2 − dz² is −0.35, with z along the axis of Vzz. These counts move charge from anions to cations, so they compare only between sites with like neighbours, and to about 0.03 electron. A positive imbalance makes Vzz more positive, but uneven p orbitals, which aren't counted, often outweigh it.", "At Sc and O, a coarser mesh of k-points may change the gradient by up to a quarter, or by 0.04 × 10²¹ V/m² where it is small.", "The remaining notes are on the crystal's structure and ground state.", "The electrons with a U may settle in several states, and this is the lowest that a search found in this cell.", "The crystal comes out as a metal with its U, which suits insulators: a U favours moments, and an order of charges or orbitals that would open a gap can be missed."]}, "run_times": {"this_property": ["r²SCAN+U single point with electric field gradients (14 atoms, 11×11×11 k-mesh, spin-polarised): 5.7 min on 4 vCPUs (Intel Xeon).", "r²SCAN+U single point with electric field gradients on a coarser k-mesh as a check (14 atoms, 600 k-points, spin-polarised): 95 s on 4 vCPUs (Intel Xeon).", "r²SCAN+U single point (14 atoms, 245 k-points, spin-polarised): 17 s on 16 vCPUs (AMD EPYC).", "Together these used 34 vCPU-minutes."]}}